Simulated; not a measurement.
{"formula": "AsSF", "space_group": "P2_1/m", "property": "doping limits", "method": {"name": "r²SCAN+rVV10 supercells of the charged native defects, at one k-point, corrected for their size, and set against HSE06's band edges", "program": "VASP 6.6.1, with our DFT code for the band edges and the permittivity, and pydefect 0.10.1 for the correction", "known_error": "Where two crystals' limits differed by 0.75 eV or more, the one with the lower value had reached the higher measured carrier density in 26 of 26 p-type pairs, mostly against three oxides, and 36 of 47 n-type ones, and in wide gaps the limits can be too hopeful by 0.7 eV or more."}, "notes": ["The limits are from vacancies of As, S and F; interstitial As, S and F; the antisites F on S, F on As, S on As, As on F, S on F and As on S. Net charges are in brackets, with any spin. With its electrons paired, each is taken at its usual charges, or, if it has none, at growing charges of both signs, up to one that is too great for it, and beyond 4 only as far as its ions' full charges lead. Unpaired electrons are tried where one of those states has a level for them. A listed state needn't be the defect's stable one anywhere in the gap, and at a high charge may include carriers that the host traps beside it. The supercell has 48 atoms, and its images lie 10.4 Å apart. There, at one mean-value k-point, away from Γ, VASP relaxed 46 defect structures with PBEsol, and then, with r²SCAN+rVV10, each defect's best at each charge that it held. A relaxation stops, often at its first step in the second functional, once it is predicted to gain under 4 meV more in the first or 8 meV in the second, and that gain is counted. One that runs out of steps may have up to 50 meV left. The size correction (after Kumagai and Oba) uses a static permittivity of 3.9 to 9.7 by axis.", "A limit is the Fermi level at which the first of these native defects costs nothing, and says nothing of whether a dopant dissolves or is shallow. The growth may be as rich in F as the element is at 0 K, and isn't limited by the hot gas.", "The remaining notes are on the crystal's structure and ground state.", "The gap in r²SCAN+rVV10 is typically 20 to 30% too narrow, by our tests."], "caution": "Some of these results are doubtful; see the notes after them.", "structure": {"cell": {"a": 4.668, "b": 3.266, "c": 8.117, "beta": 92.7}, "sites": [["As", "2e", 0.2366, 0.25, 0.1702], ["S", "2e", 0.764, 0.25, 0.6393], ["F", "2e", 0.6166, 0.25, 0.1407]], "relaxed_in": "r²SCAN+rVV10", "starting_structure": "a calculated one from the Alexandria database"}, "values": {"host_band_gap_eV": 3.45, "p_type_limit_above_valence_band_eV": 0.28, "n_type_limit_below_conduction_band_eV": 1.09, "growth_for_these_limits": "the best for each doping"}, "ground_state": {"method": "r²SCAN+rVV10", "program": "our DFT code", "energy_above_hull_meV_per_atom": 54, "magnetic_order": "none"}, "notes_on_the_results": {"notes": ["Aligned by the mean electrostatic potential, HSE06's valence-band top lies 0.31 eV below r²SCAN+rVV10's, and its conduction-band bottom 0.32 eV above r²SCAN+rVV10's, whose gap is 2.82 eV with the supercell's settings. The chemical potentials are bounded by the crystal's competing phases, calculated in our DFT code with r²SCAN+rVV10 at 0 K. Any lower form of its own formula is ignored. These energies put the crystal 54 meV per atom above its competing phases of other formulas, so it is taken as level with them, which narrows the chemical potentials' range or fixes them. No growth is in equilibrium with so unstable a crystal. Its own atoms' chemical potentials are on average 0.05 eV higher than those that are used, and one element's may be many times that, which could shift a limit either way.", "p-type limit: 0.28 eV, counted from the valence-band top into the gap. With the Fermi level there, the F vacancy (+) costs nothing. This is with chemical potentials, counted from the elements at 0 K, of −0.43 eV for As, 0.00 eV for S and −2.92 eV for F, in equilibrium with elemental S, solid AsF₃ from the Materials Project and solid As₂S₃ from the Materials Project.", "In that growth, with the Fermi level at the valence-band top, the formation energies, in the order in which the donors would pin it, are −0.28 eV for the F vacancy (+), 0.60 eV for interstitial As (3+), 0.70 eV for As on F (2+), 0.45 eV for interstitial F (+), 0.47 eV for F on S (+), 1.19 eV for interstitial As (2+, spin 1/2), 0.65 eV for S on As (+) and 1.30 eV for As on F (+, spin 1/2). For the S vacancy (2+), interstitial As (5+) and As on F (4+) there is only a rough estimate from PBEsol, by which each would pin the Fermi level later. Around the F vacancy (+), its nearest As (at first 1.80 Å away) moves about 0.6 Å outwards.", "n-type limit: 1.09 eV, counted from the conduction-band bottom into the gap. With the Fermi level there, S on F (−) costs nothing. This is with chemical potentials, counted from the elements at 0 K, of −0.12 eV for As, −0.21 eV for S and −3.02 eV for F, in equilibrium with solid AsF₃ from the Materials Project, solid As₂S₃ from the Materials Project and solid As₄S₄ from the Materials Project.", "In that growth, with the Fermi level at the conduction-band bottom, the formation energies, in the order in which the acceptors would pin it, are −1.09 eV for S on F (−), −0.84 eV for interstitial F (−), −0.87 eV for the F vacancy (2−, spin 1/2), −0.84 eV for interstitial F (2−, spin 1/2), −0.84 eV for interstitial S (2−), −1.02 eV for the As vacancy (3−), −0.61 eV for the As vacancy (2−, spin 1/2), −0.46 eV for As on F (2−), −0.18 eV for As on S (−), −0.10 eV for the F vacancy (−), 0.13 eV for F on As (2−), 0.46 eV for F on As (3−, spin 1/2), 0.67 eV for F on As (4−), 0.58 eV for As on F (−, spin 1/2), 0.72 eV for interstitial S (−, spin 1/2) and 1.60 eV for F on As (−, spin 1/2). Where a defect costs more at a greater charge, by these energies it never takes that charge with the Fermi level in the gap. For the S vacancy (2−), a lower form of F on As (4−), F on As (5−) and As on F (4−) there is only a rough estimate from PBEsol, by which each would pin the Fermi level later. S on F (−) has 1 As at 2.21 Å, where F had 1 As at 1.80 Å, and lies 0.5 Å off the site.", "HSE06 often falls short in a gap this wide. DD-RSH-CAM, a hybrid whose exact exchange follows the crystal's screening in r²SCAN, puts the band edges 4.2 eV apart, by our DFT code and without spin–orbit coupling. With its edges in place of HSE06's, the same defects would give a p-type limit of 0.73 eV and an n-type limit of 1.43 eV. In our tests on four oxides and nitrides, published n-type limits lay within about 0.2 eV of DD-RSH-CAM's, and three p-type ones between the two hybrids'.", "F on As (2+) is left out, since it doesn't hold that charge here, and takes electrons from the valence band or from distant atoms. Whether a defect holds a charge was tested only in PBEsol or r²SCAN, so a state that is left out might be held with the Fermi level between r²SCAN's band edge and HSE06's. The p-type limit lies beyond r²SCAN's own band edge, so such a state could pin the Fermi level sooner.", "The remaining notes are on the crystal's structure and ground state.", "The crystal's relaxation began in space group P-1 with 6 atoms in the primitive cell, and ended within 0.03 Å of the higher symmetry of space group P2_1/m.", "Started from a learned potential's guess instead, DFT relaxes the crystal into another form, with space group C2/m and 20.57 Å³ per atom, which is 5 meV per atom lower."]}, "run_times": {"this_property": ["Our DFT code, r²SCAN single point, 2 runs (6 atoms): 9 s (80 k-points) and 17 s (324 k-points) on 4 vCPUs (AMD EPYC).", "Our DFT code, r²SCAN single point with band energies, 3 runs (6 atoms, 80 k-points): from 10 s (bands at 75 k-points) to 12 s (bands at 60 k-points) on 4 vCPUs (AMD EPYC), summing to 33 s.", "Our DFT code, HSE06 single point with band energies (6 atoms, 80 k-points, bands at 6 k-points): 47 s on 16 vCPUs (AMD EPYC).", "Our DFT code, r²SCAN single point with band energies (6 atoms, 144 k-points, bands at 4 k-points): 13 s on 4 vCPUs (Intel Xeon).", "Our DFT code, r²SCAN DFPT Γ-point phonons, permittivity and Born charges with their ground state (6 atoms, 120 k-points, further k-points of its own for the field's response): 19 s on 16 vCPUs (AMD EPYC).", "pydefect, finite-size charge corrections, 70 runs: 1 to 6 s each on 4 vCPUs, summing to 2.1 min.", "Our DFT code, r²SCAN DFPT permittivity and Born charges with their ground state (6 atoms, 120 k-points, further k-points of its own for the field's response): 18 s on 16 vCPUs (AMD EPYC).", "Our DFT code, RPA@r²SCAN dielectric matrix at one q-point with its ground state (6 atoms, 4 k-points, 1,110 empty bands, 150 eV screening cutoff): 9 s on 16 vCPUs (Intel Xeon).", "Our DFT code, DD-RSH-CAM single point (6 atoms, 80 k-points): 62 s on 16 vCPUs (AMD EPYC).", "Our DFT code, DD-RSH-CAM's screened stand-in single point with band energies (6 atoms, 80 k-points, bands at 6 k-points): 1.7 min on 16 vCPUs (Intel Xeon).", "Its runs, timed or not, include those on the perfect crystal, and any on an element, but not those behind its hull of competing phases."]}}